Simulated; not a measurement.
{"series": "Core levels of the products of the adsorption of XeF2 on hydroxylated SiO₂", "what_changes": "its form and face", "about": "These values are gathered from the members' own records, and the series may have further members that aren't given here. A pair of members is compared in the methods that have both. The methods disagree on it if two put it in opposite orders, each by more than any stated margin, and it's otherwise too close to tell if one is within that margin. Signs are counted likewise. A percentage is null where the mean size is within the margin. Agreement between methods doesn't show that they're right.", "quantities": [{"quantity": "Xe 3d5/2 binding energy from the clean face's vacuum level, in eV", "methods_and_checks": ["Plane-wave PAW DFT in VASP 6.6.1, as the difference of total energies with and without a core hole, corrected on a surface for the hole's periodic images. Each functional takes the same structure, which r²SCAN+rVV10 in our DFT code relaxed, mostly from a learned potential's proposal. Each element's binding energies are tied to one measured line, so the functionals' agreement on their size shows little, and it's their changes between members that test them. The runs have a frozen core, and on our test molecules r²SCAN's 2p shifts of Al, Si, P and S were on average 6 to 7% larger than all-electron PySCF's, by up to 0.6 eV, and some metals' were off by as large a share or more. A small shift whose initial- and final-state parts nearly cancel can be off by a larger one. A member with unlike atoms of an element gives the sort that its note names. Unless the quantity names an element, that atom can be of another element from one member to the next, as the one that binds comes first. Outside metals each face has its own zero, its vacuum level, so a change of binding energy between faces includes that of their potentials, and spectra wouldn't show it as it stands. Members can differ in their site and coverage, and their own records have the known errors."], "members": [{"member": "α-cristobalite SiO₂(101) with 4.9 single silanols per nm²", "note": "3d5/2 of Xe in FXe, bonded to F, and to O of the surface; its own record has a doubt; its sort is unchecked against measurements. Its energy was slow to settle, probably as electrons drifted into a level that the hole pulls down, so every functional's value may include some or all of that transfer.", "r²SCAN": 678.09, "HSE06": 678.31, "PBEsol": 677.96}, {"member": "amorphous SiO₂ with 4.1 OH per nm²", "note": "3d5/2 of Xe in FXe, bonded to F, and to O of the surface; its own record has a doubt; its sort is unchecked against measurements. Its energy was slow to settle, probably as electrons drifted into a level that the hole pulls down, so every functional's value may include some or all of that transfer. Its values, but for PBEsol's, are from a second start, which stops sooner, with less transfer of electrons, and where a transfer is real the first may be the better.", "r²SCAN": 678.25, "HSE06": 678.51, "PBEsol": 678.06}], "agreement": {"margin": 0.1, "all methods": {"on_each_member's_sign": {"agree": 2, "disagree": 0}, "on_each_pair's_order": {"agree": 0, "disagree": 0, "too_close_to_tell": 1}}, "HSE06 against r²SCAN": {"on_each_member's_sign": {"agree": 2, "disagree": 0}, "on_each_pair's_order": {"agree": 1, "disagree": 0}, "mean_difference": 0.24, "mean_absolute_difference_as_percent_of_the_mean_size": 0.0, "mean_absolute_difference_in_changes_between_members_as_percent_of_their_mean_size": 25.0}, "PBEsol against r²SCAN": {"on_each_member's_sign": {"agree": 2, "disagree": 0}, "on_each_pair's_order": {"agree": 0, "disagree": 0, "too_close_to_tell": 1}, "mean_difference": -0.16, "mean_absolute_difference_as_percent_of_the_mean_size": 0.0, "mean_absolute_difference_in_changes_between_members_as_percent_of_their_mean_size": 37.5}}}, {"quantity": "shift from free XeF2's Xe bonded to 2 F, in eV", "methods_and_checks": ["Plane-wave PAW DFT in VASP 6.6.1, as the difference of total energies with and without a core hole, corrected on a surface for the hole's periodic images. Each functional takes the same structure, which r²SCAN+rVV10 in our DFT code relaxed, mostly from a learned potential's proposal. Each element's binding energies are tied to one measured line, so the functionals' agreement on their size shows little, and it's their changes between members that test them. The runs have a frozen core, and on our test molecules r²SCAN's 2p shifts of Al, Si, P and S were on average 6 to 7% larger than all-electron PySCF's, by up to 0.6 eV, and some metals' were off by as large a share or more. A small shift whose initial- and final-state parts nearly cancel can be off by a larger one. A member with unlike atoms of an element gives the sort that its note names. Unless the quantity names an element, that atom can be of another element from one member to the next, as the one that binds comes first. Outside metals each face has its own zero, its vacuum level, so a change of binding energy between faces includes that of their potentials, and spectra wouldn't show it as it stands. Members can differ in their site and coverage, and their own records have the known errors."], "members": [{"member": "α-cristobalite SiO₂(101) with 4.9 single silanols per nm²", "note": "3d5/2 of Xe in FXe, bonded to F, and to O of the surface; counted from free XeF2's Xe bonded to 2 F; its own record has a doubt; its sort is unchecked against measurements. Its energy was slow to settle, probably as electrons drifted into a level that the hole pulls down, so every functional's value may include some or all of that transfer.", "r²SCAN": -1.52, "HSE06": -1.52, "PBEsol": -1.51}, {"member": "amorphous SiO₂ with 4.1 OH per nm²", "note": "3d5/2 of Xe in FXe, bonded to F, and to O of the surface; counted from free XeF2's Xe bonded to 2 F; its own record has a doubt; its sort is unchecked against measurements. Its energy was slow to settle, probably as electrons drifted into a level that the hole pulls down, so every functional's value may include some or all of that transfer. Its values, but for PBEsol's, are from a second start, which stops sooner, with less transfer of electrons, and where a transfer is real the first may be the better.", "r²SCAN": -1.36, "HSE06": -1.32, "PBEsol": -1.42}], "agreement": {"margin": 0.1, "all methods": {"on_each_member's_sign": {"agree": 2, "disagree": 0}, "on_each_pair's_order": {"agree": 0, "disagree": 0, "too_close_to_tell": 1}}, "HSE06 against r²SCAN": {"on_each_member's_sign": {"agree": 2, "disagree": 0}, "on_each_pair's_order": {"agree": 1, "disagree": 0}, "mean_difference": 0.02, "mean_absolute_difference_as_percent_of_the_mean_size": 1.4, "mean_absolute_difference_in_changes_between_members_as_percent_of_their_mean_size": 25.0}, "PBEsol against r²SCAN": {"on_each_member's_sign": {"agree": 2, "disagree": 0}, "on_each_pair's_order": {"agree": 0, "disagree": 0, "too_close_to_tell": 1}, "mean_difference": -0.025, "mean_absolute_difference_as_percent_of_the_mean_size": 2.4, "mean_absolute_difference_in_changes_between_members_as_percent_of_their_mean_size": 43.7}}}, {"quantity": "F 1s binding energy from the clean face's vacuum level, in eV", "methods_and_checks": ["Plane-wave PAW DFT in VASP 6.6.1, as the difference of total energies with and without a core hole, corrected on a surface for the hole's periodic images. Each functional takes the same structure, which r²SCAN+rVV10 in our DFT code relaxed, mostly from a learned potential's proposal. Each element's binding energies are tied to one measured line, so the functionals' agreement on their size shows little, and it's their changes between members that test them. The runs have a frozen core, and on our test molecules r²SCAN's 2p shifts of Al, Si, P and S were on average 6 to 7% larger than all-electron PySCF's, by up to 0.6 eV, and some metals' were off by as large a share or more. A small shift whose initial- and final-state parts nearly cancel can be off by a larger one. A member with unlike atoms of an element gives the sort that its note names. Unless the quantity names an element, that atom can be of another element from one member to the next, as the one that binds comes first. Outside metals each face has its own zero, its vacuum level, so a change of binding energy between faces includes that of their potentials, and spectra wouldn't show it as it stands. Members can differ in their site and coverage, and their own records have the known errors."], "members": [{"member": "α-cristobalite SiO₂(101) with 4.9 single silanols per nm²", "note": "1s of F, bonded to Si of the surface; its sort is unchecked against measurements", "r²SCAN": 692.5, "HSE06": 692.46, "PBEsol": 692.39}, {"member": "amorphous SiO₂ with 4.1 OH per nm²", "note": "1s of F, bonded to Si of the surface; its sort is unchecked against measurements", "r²SCAN": 693.06, "HSE06": 693.01, "PBEsol": 692.98}], "agreement": {"margin": 0.1, "all methods": {"on_each_member's_sign": {"agree": 2, "disagree": 0}, "on_each_pair's_order": {"agree": 1, "disagree": 0}}, "HSE06 against r²SCAN": {"on_each_member's_sign": {"agree": 2, "disagree": 0}, "on_each_pair's_order": {"agree": 1, "disagree": 0}, "mean_difference": -0.045, "mean_absolute_difference_as_percent_of_the_mean_size": 0.0, "mean_absolute_difference_in_changes_between_members_as_percent_of_their_mean_size": 1.8}, "PBEsol against r²SCAN": {"on_each_member's_sign": {"agree": 2, "disagree": 0}, "on_each_pair's_order": {"agree": 1, "disagree": 0}, "mean_difference": -0.095, "mean_absolute_difference_as_percent_of_the_mean_size": 0.0, "mean_absolute_difference_in_changes_between_members_as_percent_of_their_mean_size": 5.4}}}, {"quantity": "shift from free XeF2's F bonded to Xe, in eV", "methods_and_checks": ["Plane-wave PAW DFT in VASP 6.6.1, as the difference of total energies with and without a core hole, corrected on a surface for the hole's periodic images. Each functional takes the same structure, which r²SCAN+rVV10 in our DFT code relaxed, mostly from a learned potential's proposal. Each element's binding energies are tied to one measured line, so the functionals' agreement on their size shows little, and it's their changes between members that test them. The runs have a frozen core, and on our test molecules r²SCAN's 2p shifts of Al, Si, P and S were on average 6 to 7% larger than all-electron PySCF's, by up to 0.6 eV, and some metals' were off by as large a share or more. A small shift whose initial- and final-state parts nearly cancel can be off by a larger one. A member with unlike atoms of an element gives the sort that its note names. Unless the quantity names an element, that atom can be of another element from one member to the next, as the one that binds comes first. Outside metals each face has its own zero, its vacuum level, so a change of binding energy between faces includes that of their potentials, and spectra wouldn't show it as it stands. Members can differ in their site and coverage, and their own records have the known errors."], "members": [{"member": "α-cristobalite SiO₂(101) with 4.9 single silanols per nm²", "note": "1s of F, bonded to Si of the surface; counted from free XeF2's F bonded to Xe; its sort is unchecked against measurements", "r²SCAN": 1.15, "HSE06": 1.24, "PBEsol": 0.93}, {"member": "amorphous SiO₂ with 4.1 OH per nm²", "note": "1s of F, bonded to Si of the surface; counted from free XeF2's F bonded to Xe; its sort is unchecked against measurements", "r²SCAN": 1.72, "HSE06": 1.79, "PBEsol": 1.52}], "agreement": {"margin": 0.1, "all methods": {"on_each_member's_sign": {"agree": 2, "disagree": 0}, "on_each_pair's_order": {"agree": 1, "disagree": 0}}, "HSE06 against r²SCAN": {"on_each_member's_sign": {"agree": 2, "disagree": 0}, "on_each_pair's_order": {"agree": 1, "disagree": 0}, "mean_difference": 0.08, "mean_absolute_difference_as_percent_of_the_mean_size": 5.6, "mean_absolute_difference_in_changes_between_members_as_percent_of_their_mean_size": 3.5}, "PBEsol against r²SCAN": {"on_each_member's_sign": {"agree": 2, "disagree": 0}, "on_each_pair's_order": {"agree": 1, "disagree": 0}, "mean_difference": -0.21, "mean_absolute_difference_as_percent_of_the_mean_size": 14.6, "mean_absolute_difference_in_changes_between_members_as_percent_of_their_mean_size": 3.5}}}, {"quantity": "shift from the substrate's own line, of a surface atom that the species has changed, in eV", "methods_and_checks": ["Plane-wave PAW DFT in VASP 6.6.1, as the difference of total energies with and without a core hole, corrected on a surface for the hole's periodic images. Each functional takes the same structure, which r²SCAN+rVV10 in our DFT code relaxed, mostly from a learned potential's proposal. Each element's binding energies are tied to one measured line, so the functionals' agreement on their size shows little, and it's their changes between members that test them. The runs have a frozen core, and on our test molecules r²SCAN's 2p shifts of Al, Si, P and S were on average 6 to 7% larger than all-electron PySCF's, by up to 0.6 eV, and some metals' were off by as large a share or more. A small shift whose initial- and final-state parts nearly cancel can be off by a larger one. A member with unlike atoms of an element gives the sort that its note names. Unless the quantity names an element, that atom can be of another element from one member to the next, as the one that binds comes first. Outside metals each face has its own zero, its vacuum level, so a change of binding energy between faces includes that of their potentials, and spectra wouldn't show it as it stands. Members can differ in their site and coverage, and their own records have the known errors."], "members": [{"member": "α-cristobalite SiO₂(101) with 4.9 single silanols per nm²", "note": "2p3/2 of surface Si bonded to 3 O, and to F of the species; its sort is unchecked against measurements", "r²SCAN": 0.45, "HSE06": 0.46, "PBEsol": 0.42}, {"member": "amorphous SiO₂ with 4.1 OH per nm²", "note": "2p3/2 of surface Si bonded to 3 O, and to F of the species; its sort is unchecked against measurements", "r²SCAN": 0.61, "HSE06": 0.63, "PBEsol": 0.61}], "agreement": {"margin": 0.1, "all methods": {"on_each_member's_sign": {"agree": 2, "disagree": 0}, "on_each_pair's_order": {"agree": 1, "disagree": 0}}, "HSE06 against r²SCAN": {"on_each_member's_sign": {"agree": 2, "disagree": 0}, "on_each_pair's_order": {"agree": 1, "disagree": 0}, "mean_difference": 0.015, "mean_absolute_difference_as_percent_of_the_mean_size": 2.8, "mean_absolute_difference_in_changes_between_members_as_percent_of_their_mean_size": 6.3}, "PBEsol against r²SCAN": {"on_each_member's_sign": {"agree": 2, "disagree": 0}, "on_each_pair's_order": {"agree": 1, "disagree": 0}, "mean_difference": -0.015, "mean_absolute_difference_as_percent_of_the_mean_size": 2.8, "mean_absolute_difference_in_changes_between_members_as_percent_of_their_mean_size": 18.8}}}]}